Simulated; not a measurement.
{"formula": "La2Fe2O7", "space_group": "Fd-3m", "property": "surface energy and work function", "of": {"face": "(1 1 0)", "termination": "half a plane of O, with half a plane of LaFe at 0.37 Å, half a plane of O at 0.75 Å and LaFeO3 at 2.21 Å beneath it as cut"}, "method": {"name": "r²SCAN on a slab", "program": "dft", "known_error": "In our r²SCAN tests on four faces of Fe and Ni, work functions were 0.25 to 1.0 eV too low, and Fe's mean surface energy matched measurement; other magnets' are untested."}, "notes": ["The slab was started in the crystal's magnetic order, and no other was tried at the face.", "The surface stress is rough: in our test on one face of a metal, it went from 0.8 to 1.9 N/m with the mesh and the thickness.", "The moments are sizes, for each element's outermost atoms, however deep those lie. Each is within a sphere whose radius is about 0.4 of its atom's shortest bond, so a change in that bond at the face changes the value by that alone.", "The cut isn't flat, but goes round some atoms.", "The cut breaks 10.7 La–O (2.24 to 2.62 Å) and 8.0 Fe–O (1.99 to 2.06 Å) bonds per nm², for the two new faces together.", "The slab's atoms weren't shaken in DFT, so any distortion that orders the orbitals at the face may have been missed. In our tests with a U on six faces whose ions have a choice of orbitals, shaking lowered two surface energies, by 12 and 23%.", "The slab is bare and stoichiometric. A learned potential (PET-OMat) chose its cut and starting positions, from which r²SCAN relaxed it. A reconstruction may have been missed, and no other thickness was tried.", "The remaining notes are on the crystal's structure and ground state.", "Without a U, r²SCAN can turn an insulating oxide or halide with moments into a metal.", "r²SCAN can give a metal moments that are too large, or that the real one lacks, and can choose the wrong order."], "caution": "Some of these results are doubtful; see the notes after them.", "values": {"surface_energy_J_per_m2": 0.49, "work_function_eV": null, "tensile_surface_stress_averaged_over_directions_N_per_m": 1.1, "outer_atoms_move_out_from_slab_middle_A": {"O": -0.18}, "moment_within_spheres_of_topmost_atoms_μB": {"Fe": 2.85}, "their_moment_within_spheres_in_the_crystal_μB": {"Fe": 3.09}}, "structure": {"origin_choice": 2, "cell": {"a": 10.337}, "sites": [["La", "16c", 0, 0, 0], ["Fe", "16d", 0.5, 0.5, 0.5], ["O", "8a", 0.125, 0.125, 0.125], ["O", "48f", 0.4287, 0.125, 0.125]], "relaxed_in": "r²SCAN", "starting_structure": "a guess, made by putting other elements into another crystal's structure, and relaxing or resizing it with learned potentials", "slab": {"atoms": 132, "thickness_A": 11.0, "surface_cell": {"a": 12.5, "b": 12.75, "gamma": 109.9}}}, "ground_state": {"method": "r²SCAN", "program": "dft", "energy_above_hull_meV_per_atom": 97, "magnetic_order": "antiferromagnetic"}, "notes_on_the_results": {"notes": ["The crystal has next to no gap, but the slab has one of 0.53 eV, and its Fermi level is taken at the middle of that. So its levels are unreliable, and aren't given as values.", "By its gap, even the slab's middle seems to have lost the crystal's carriers. So the surface energy and stress may depend on the slab's thickness, and needn't be a thick crystal's.", "In r²SCAN+U (U = 2.5 eV on Fe) the crystal is a metal. Here it's relaxed and cut without the U, which our slabs keep only for closed shells, or for magnets with a clear gap. The slab's d or f electrons may still have settled in other orbitals than the crystal's, which isn't checked directly.", "The remaining notes are on the crystal's structure and ground state.", "The Fe ions lie on a symmetry axis and, by a rough count from the net moment, may have their d level partly filled, and no run started from a Jahn–Teller distortion that alternates from ion to ion. So r²SCAN could have missed a gap that needs such a distortion, or an order of the orbitals or charges.", "In its magnetic order, a distortion strains the crystal by up to 1.5% and shifts atoms by up to 0.06 Å, which is averaged out in the structure that is given."]}, "run_times": {"this_property": ["The learned potential PET-OMat, first guess at the structure, which DFT may not use (44 atoms): 8 s on 4 vCPUs (AMD EPYC).", "The learned potential PET-OMat, screening and relaxations of candidate slabs, 6 runs: from 6 s (at most 96 atoms) to 3.7 min (at most 96 atoms, 2 faces) on 16 vCPUs (AMD EPYC), summing to 9.8 min.", "r²SCAN relaxation in a fixed cell, 3 runs (spin-polarised, cell with vacuum): from 42 s (44 atoms, 25 k-points, 8 steps) to 21 min (132 atoms, 9 k-points, 10 steps) on 16 vCPUs, summing to 23 min.", "r²SCAN relaxation in a fixed cell, 2 runs (132 atoms, 15 k-points, spin-polarised, cell with vacuum): 9.2 min (8 steps) and 14 min (11 steps) on 32 vCPUs (Intel Xeon).", "r²SCAN single point, 3 runs (44 atoms, spin-polarised): from 52 s (64 k-points, cell with vacuum) to 5.8 min (384 k-points) on 16 vCPUs, summing to 7.7 min.", "r²SCAN single point, 5 runs (spin-polarised): from 4.6 min (44 atoms, 448 k-points) to 17 min (132 atoms, 25 k-points, cell with vacuum) on 32 vCPUs (Intel Xeon), summing to 48 min.", "r²SCAN single point with band energies (132 atoms, 25 k-points, bands at 14 k-points, spin-polarised, cell with vacuum): 14 min on 32 vCPUs (Intel Xeon).", "Together these used 56 vCPU-hours.", "These runs were for 5 cuts of its faces together."]}}